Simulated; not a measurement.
{"material": "amorphous SiO₂/largely crystalline HfO₂ with an oxide layer of 50% Ga and 50% Mo", "family": "dipole layers between amorphous silica and largely crystalline hafnia", "design": {"dopant": "Ga", "codopant": "Mo", "share": 50}, "added_cations_1e14_per_cm2": {"Ga": 3.63, "Mo": 3.63}, "method": "Learned potentials made this structure. NEP89 quenched the two films, and PET-MAD relaxed them, and then, with every mass set to 25 u, melted the middle of the stack at 5000 K, held it at 3200 K for 4.5 ps, cooled it to 1400 K in 9 ps and then to 100 K, and relaxed it. r²SCAN at 500 eV (PAW, Γ point, dipole correction) then relaxed it for up to 12 steps, towards 0.12 eV/Å. Atoms tagged 0 stayed where the potentials put them, and those tagged 2 moved as one body. The undoped stacks' and crystalline oxides' values were calculated beforehand in the DFT code, with the same PAW files. A threshold shift is the vacuum step of a blank, which is the same stack with a layer of HfO₂, less this stack's.", "check_against_measurements": "This method missed its check: for six elements, differences between mean shifts were 0.32 V off, where 0.25 was allowed and predicting no change gives 0.44. That supports a large change's direction, and not its size. The other quantities are unchecked. No measured shift was compared for Ga. No measured shift was compared for Mo.", "limits": "There is no silicon channel, gate metal or fixed charge, and the layer was put at the interface by hand. The potentials have no explicit long-range electrostatics. PET-MAD's energies favour large dipoles more than r²SCAN's do, so it probably exaggerates differences between layers. The slab's free faces can set its gap. The melt's height is fixed by an assumed volume for each oxide, which the added thickness mostly repeats.", "note": "This is one small glass. Its step scatters from glass to glass by 0.6 to 1.2 V, depending on the layer, so only the mean of many is a prediction. A state's shares are as the DFT code divides it among the atoms, and another division would give other shares.", "zero_of_the_shifts": "The blank only adds HfO₂ to HfO₂, which should shift nothing, yet its vacuum step lies 0.26 ± 0.05 V from that of the stack with no layer, for an unknown cause. So the zero of these shifts is unsure by about that much, and those from the blank were mostly more negative than the measured ones.", "threshold_shift_of_all_cells_V": {"mean": -0.004, "standard_error": 0.075, "cells": 128, "mean_from_the_stack_with_no_layer": 0.261}, "r2SCAN": {"vacuum_step_hafnia_less_silica_eV": -0.539, "slab_gap_eV": 2.542, "highest_filled_state_shares": {"Si": 0.0, "O": 0.94, "Hf": 0.03, "Mo": 0.01, "Ga": 0.03}, "lowest_empty_state_shares": {"Si": 0.01, "O": 0.37, "Hf": 0.02, "Mo": 0.59, "Ga": 0.0}, "threshold_shift_V": -0.422, "largest_force_left_eV_per_angstrom": 0.2, "dopants": {"Ga": {"effective_coordination_number": 3.74, "oxygen_bond_angstrom": 1.835, "share_of_its_oxygens_on_Si": 0.57, "share_of_its_oxygens_on_Hf": 0.21}, "Mo": {"effective_coordination_number": 3.77, "oxygen_bond_angstrom": 1.779, "share_of_its_oxygens_on_Si": 0.18, "share_of_its_oxygens_on_Hf": 0.35}}, "Si_O_Si_bridges": 43, "oxygens_on_one_Si": 10, "O_O_bonds": 0}, "structure_from_the_learned_potentials": {"cell_angstrom": [10.5, 10.5, 30.0], "elements": "Si O Si O O Si Si O Si O O O O Si O Si O O O O Si O Si O O Si Si Si O O O O Si O O Si O O O Si O O O Si O Si O O O O O O O Si Si O O O O O O O Si Si Si O Si O O Si O O Hf Hf Hf Hf Hf O O O Hf Hf O Hf Hf O O O O O O Hf O O O O O O Hf Hf O Hf O O O O O O Hf O O O Hf O Hf O Hf Hf O O O O O Hf O Hf O O O O O Hf Hf O Hf Hf O O O O O O O O O O O O O Mo Ga Mo O Mo O Ga O O Ga O O O O O O Ga O O O Mo", "tags": "11110010100100000000010111100001010100101010001010110011000111111111001122212222211122112112121211111212111212122212112122121212122112212111212211111111111111111111111111", "positions_angstrom": [[7.82, 5.116, 8.992], [5.288, 3.454, 11.707], [1.129, 1.914, 11.522], [0.843, 1.21, 12.971], [0.617, 8.298, 5.89], [5.634, 7.336, 8.571], [6.746, 4.18, 11.76], [6.863, 6.361, 9.02], [8.89, 9.472, 11.12], [8.092, 10.269, 7.966], [0.619, 5.64, 6.026], [4.908, 8.045, 9.826], [3.835, 1.949, 5.4], [0.667, 4.243, 6.856], [4.625, 6.351, 7.745], [8.202, 0.136, 6.372], [4.425, 3.103, 7.641], [7.179, 9.641, 5.56], [0.771, 4.534, 8.454], [8.822, 2.155, 8.601], [4.677, 1.736, 8.48], [7.515, 4.242, 10.316], [8.435, 2.931, 7.234], [2.48, 9.23, 9.94], [6.693, 5.657, 12.395], [2.335, 5.77, 11.355], [3.824, 3.232, 10.997], [1.352, 7.004, 6.486], [7.817, 1.752, 6.249], [5.42, 7.312, 5.398], [9.778, 3.491, 6.534], [10.301, 9.205, 10.326], [3.579, 0.453, 6.043], [10.317, 3.436, 13.888], [2.006, 3.444, 6.423], [3.66, 8.469, 10.745], [9.753, 10.49, 5.892], [1.272, 7.04, 8.119], [3.117, 7.165, 11.496], [5.799, 8.831, 5.965], [4.218, 9.394, 12.001], [2.869, 7.014, 5.937], [2.561, 2.616, 11.816], [7.788, 0.97, 9.015], [6.238, 1.427, 8.804], [0.658, 9.84, 6.388], [9.523, 5.331, 12.574], [2.009, 0.063, 5.833], [9.278, 5.866, 8.999], [0.725, 9.852, 7.997], [3.708, 2.616, 18.794], [8.108, 0.27, 10.454], [3.978, 0.544, 7.621], [3.627, 3.347, 6.246], [9.411, 9.087, 14.057], [1.126, 0.937, 10.241], [5.976, 8.555, 7.558], [4.214, 4.76, 5.647], [7.401, 4.099, 7.757], [0.467, 9.008, 14.455], [9.224, 9.898, 12.655], [3.994, 2.067, 9.892], [9.418, 3.673, 12.467], [0.406, 5.973, 9.053], [0.718, 2.063, 14.334], [3.294, 4.71, 10.559], [1.045, 9.928, 9.593], [7.874, 3.238, 12.545], [4.566, 9.791, 5.482], [4.319, 6.324, 6.142], [10.377, 2.992, 11.352], [0.958, 6.096, 10.547], [6.705, 4.357, 23.07], [9.293, 2.604, 24.168], [4.042, 9.606, 24.161], [2.375, 7.97, 19.128], [9.295, 9.604, 24.166], [8.146, 0.857, 24.594], [5.296, 6.105, 22.585], [2.575, 6.106, 22.781], [1.459, 4.357, 23.072], [4.884, 6.166, 20.502], [9.528, 7.614, 16.816], [10.4, 2.569, 20.534], [9.292, 6.103, 24.168], [5.336, 4.36, 24.545], [9.098, 7.828, 20.676], [1.175, 4.399, 20.945], [0.086, 7.859, 24.534], [3.375, 6.141, 19.058], [2.089, 2.664, 14.899], [1.459, 7.857, 23.065], [1.055, 9.696, 19.02], [8.145, 4.357, 24.596], [3.824, 7.902, 20.745], [0.086, 4.352, 24.542], [7.13, 0.405, 16.929], [4.728, 2.657, 16.084], [2.462, 4.309, 19.253], [2.406, 0.82, 19.219], [3.936, 4.292, 20.698], [6.708, 7.852, 23.066], [9.51, 4.802, 16.612], [2.572, 2.609, 22.784], [3.882, 0.903, 20.668], [1.15, 2.587, 19.024], [1.691, 7.599, 17.205], [0.048, 2.599, 22.586], [5.082, 2.584, 20.426], [7.826, 6.103, 22.774], [6.368, 7.828, 20.885], [5.293, 2.615, 22.585], [6.709, 0.857, 23.066], [2.572, 9.607, 22.773], [10.161, 9.606, 20.415], [5.335, 0.858, 24.533], [7.531, 0.716, 19.115], [4.932, 9.597, 20.5], [8.146, 7.85, 24.594], [9.122, 1.0, 20.437], [7.821, 2.608, 22.78], [2.896, 7.86, 24.592], [1.164, 0.858, 20.966], [4.043, 2.608, 24.171], [1.122, 7.737, 20.786], [1.456, 0.856, 23.067], [6.258, 9.637, 19.047], [2.895, 0.855, 24.592], [0.804, 5.801, 18.807], [0.044, 9.608, 22.581], [5.336, 7.857, 24.537], [7.522, 7.872, 19.088], [7.493, 4.479, 19.247], [2.895, 4.36, 24.602], [4.044, 6.107, 24.17], [10.172, 6.112, 20.495], [5.295, 9.602, 22.578], [3.557, 9.59, 18.902], [8.759, 9.556, 18.895], [6.46, 4.346, 20.947], [0.051, 6.102, 22.587], [2.506, 4.202, 17.139], [0.086, 0.852, 24.54], [7.818, 9.604, 22.784], [8.949, 1.944, 17.834], [6.601, 2.665, 18.951], [10.361, 1.297, 15.45], [5.831, 9.185, 14.621], [9.131, 4.183, 20.402], [10.376, 6.184, 17.141], [0.49, 5.324, 13.804], [4.226, 9.364, 13.874], [3.618, 0.342, 14.364], [3.099, 2.623, 16.511], [6.428, 0.897, 20.903], [8.104, 6.798, 12.452], [6.244, 6.019, 19.01], [8.703, 7.629, 13.947], [1.53, 7.977, 15.457], [8.092, 8.069, 11.145], [8.546, 9.936, 15.201], [0.798, 6.203, 15.312], [3.172, 8.111, 14.57], [6.938, 7.844, 17.177], [1.971, 5.257, 12.825], [7.044, 9.185, 16.079], [2.543, 1.032, 17.119], [8.802, 6.131, 18.826], [7.871, 2.572, 15.352], [8.612, 1.345, 16.2]]}, "structure_after_r2SCAN": {"cell_angstrom": [10.5, 10.5, 30.0], "elements": "Si O Si O O Si Si O Si O O O O Si O Si O O O O Si O Si O O Si Si Si O O O O Si O O Si O O O Si O O O Si O Si O O O O O O O Si Si O O O O O O O Si Si Si O Si O O Si O O Hf Hf Hf Hf Hf O O O Hf Hf O Hf Hf O O O O O O Hf O O O O O O Hf Hf O Hf O O O O O O Hf O O O Hf O Hf O Hf Hf O O O O O Hf O Hf O O O O O Hf Hf O Hf Hf O O O O O O O O O O O O O Mo Ga Mo O Mo O Ga O O Ga O O O O O O Ga O O O Mo", "tags": "11110010100100000000010111100001010100101010001010110011000111111111001122212222211122112112121211111212111212122212112122121212122112212111212211111111111111111111111111", "positions_angstrom": [[7.81, 5.11, 8.995], [5.214, 3.429, 11.694], [1.042, 1.89, 11.544], [0.667, 1.214, 12.983], [0.617, 8.298, 5.89], [5.634, 7.336, 8.571], [6.664, 4.164, 11.737], [6.863, 6.361, 9.02], [8.829, 9.466, 11.138], [8.092, 10.269, 7.966], [0.619, 5.64, 6.026], [4.881, 8.05, 9.807], [3.835, 1.949, 5.4], [0.667, 4.243, 6.856], [4.625, 6.351, 7.745], [8.202, 0.136, 6.372], [4.425, 3.103, 7.641], [7.179, 9.641, 5.56], [0.771, 4.534, 8.454], [8.822, 2.155, 8.601], [4.677, 1.736, 8.48], [7.461, 4.23, 10.3], [8.435, 2.931, 7.234], [2.418, 9.173, 9.941], [6.609, 5.644, 12.352], [2.318, 5.736, 11.329], [3.752, 3.178, 10.996], [1.352, 7.004, 6.486], [7.817, 1.752, 6.249], [5.42, 7.312, 5.398], [9.778, 3.491, 6.534], [10.245, 9.191, 10.346], [3.579, 0.453, 6.043], [10.164, 3.46, 13.832], [2.006, 3.444, 6.423], [3.625, 8.443, 10.733], [9.753, 10.49, 5.892], [1.272, 7.04, 8.119], [3.135, 7.111, 11.476], [5.799, 8.831, 5.965], [4.144, 9.403, 11.966], [2.869, 7.014, 5.937], [2.499, 2.552, 11.821], [7.788, 0.97, 9.015], [6.238, 1.427, 8.804], [0.658, 9.84, 6.388], [9.447, 5.332, 12.445], [2.009, 0.063, 5.833], [9.27, 5.854, 8.997], [0.725, 9.852, 7.997], [3.08, 2.478, 18.811], [8.091, 0.28, 10.456], [3.978, 0.544, 7.621], [3.627, 3.347, 6.246], [9.239, 9.064, 14.103], [1.07, 0.905, 10.265], [5.976, 8.555, 7.558], [4.214, 4.76, 5.647], [7.401, 4.099, 7.757], [0.271, 9.068, 14.578], [9.097, 9.878, 12.691], [3.958, 2.029, 9.881], [9.321, 3.677, 12.388], [0.396, 5.973, 9.048], [0.425, 2.036, 14.362], [3.224, 4.645, 10.52], [0.996, 9.903, 9.608], [7.789, 3.218, 12.51], [4.566, 9.791, 5.482], [4.319, 6.324, 6.142], [10.315, 2.986, 11.307], [0.947, 6.113, 10.536], [5.99, 4.134, 23.097], [8.577, 2.381, 24.195], [3.327, 9.384, 24.188], [1.76, 7.752, 19.239], [8.579, 9.381, 24.193], [7.43, 0.635, 24.621], [4.581, 5.882, 22.612], [1.859, 5.883, 22.808], [0.743, 4.134, 23.099], [4.236, 5.95, 20.536], [9.196, 7.234, 16.812], [9.723, 2.339, 20.551], [8.576, 5.88, 24.195], [4.621, 4.137, 24.572], [8.428, 7.626, 20.702], [0.465, 4.203, 20.954], [-0.63, 7.636, 24.561], [2.739, 5.923, 19.14], [1.785, 2.551, 15.003], [0.743, 7.635, 23.092], [0.418, 9.46, 19.019], [7.429, 4.134, 24.623], [3.164, 7.704, 20.798], [-0.63, 4.13, 24.569], [6.726, 0.214, 16.896], [4.263, 2.655, 16.316], [1.802, 4.118, 19.343], [1.744, 0.581, 19.222], [3.258, 4.062, 20.77], [5.992, 7.629, 23.093], [9.54, 4.539, 16.484], [1.856, 2.386, 22.811], [3.208, 0.714, 20.663], [0.528, 2.371, 19.063], [1.422, 7.439, 17.182], [-0.668, 2.376, 22.613], [4.431, 2.365, 20.461], [7.111, 5.88, 22.801], [5.692, 7.615, 20.902], [4.577, 2.392, 22.612], [5.993, 0.634, 23.093], [1.856, 9.385, 22.8], [9.515, 9.382, 20.434], [4.619, 0.636, 24.56], [6.899, 0.489, 19.097], [4.306, 9.398, 20.508], [7.43, 7.627, 24.621], [8.449, 0.778, 20.435], [7.106, 2.386, 22.807], [2.18, 7.638, 24.618], [0.477, 0.617, 20.975], [3.327, 2.386, 24.198], [0.436, 7.544, 20.844], [0.741, 0.634, 23.094], [5.625, 9.423, 19.025], [2.18, 0.632, 24.619], [0.224, 5.746, 18.822], [-0.671, 9.385, 22.608], [4.621, 7.634, 24.564], [6.899, 7.622, 19.111], [6.806, 4.27, 19.282], [2.179, 4.137, 24.628], [3.328, 5.885, 24.197], [9.47, 5.89, 20.495], [4.579, 9.38, 22.605], [2.924, 9.377, 18.952], [8.139, 9.328, 18.902], [5.769, 4.149, 20.97], [-0.664, 5.879, 22.614], [1.866, 4.103, 17.228], [-0.63, 0.629, 24.567], [7.103, 9.381, 22.811], [8.427, 1.852, 17.858], [5.953, 2.42, 18.981], [9.933, 1.33, 15.402], [5.727, 9.0, 14.525], [8.449, 3.92, 20.43], [10.312, 5.986, 16.965], [0.415, 5.3, 13.679], [4.144, 9.391, 13.839], [3.746, 0.438, 14.332], [2.635, 2.524, 16.717], [5.749, 0.655, 20.911], [8.015, 6.786, 12.417], [5.535, 5.804, 19.0], [8.617, 7.576, 13.925], [1.382, 7.996, 15.473], [8.012, 8.075, 11.125], [8.298, 9.825, 15.245], [0.696, 6.22, 15.159], [2.968, 8.259, 14.549], [6.531, 7.645, 17.143], [1.936, 5.199, 12.78], [6.819, 8.994, 16.098], [2.066, 0.862, 17.148], [8.065, 5.871, 18.96], [7.396, 2.432, 15.344], [8.198, 1.253, 16.209]]}, "run_times": ["melt and quench of 2 cells with the learned potential PET-MAD, 64 runs (170 atoms): 2,516 to 6,238 s each on 4 vCPUs (AMD EPYC, Intel Xeon).", "r²SCAN relaxation, 128 runs (170 atoms): 104 to 777 s each on 16 vCPUs (AMD EPYC, Intel Xeon).", "HSE06 single point, 4 runs (170 atoms): 717 to 987 s each on 16 vCPUs (AMD EPYC, Intel Xeon)."]}